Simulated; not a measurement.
{"formula": "K4Bi2O5", "space_group": "P-1", "property": "orbital make-up of the electronic states", "method": {"name": "r²SCAN, with Löwdin's projections of the states", "program": "our DFT code", "known_error": "In our tests on 61 crystals, our DFT code and VASP agreed within 0.05 eV on a centre and 1 point on a share nine times in ten, but another choice of orbitals often changes a share by 10 to 60% of itself, and typically moves a centre by 0.1 eV, or by 0.3 for an early metal's d and 0.7 for a metal's p."}, "notes": ["Our DFT code projects the states on free atoms' orbitals, made orthogonal by Löwdin's method, and our own script averages over energy, so counts and shares are approximate.", "A shell's centre is the mean energy of the middle 80% of its filled states, over all its element's atoms, and its marks are the means around their 10% and 90% points. Its count includes its share of the bonds, so a formally empty shell has one too.", "What a shell has below the lowest energy that is counted, as in the 2s bands of N, O and F, is left out, so its count can be short.", "Energies are from the valence-band top, and states are counted down to −12 eV, or −17 for K 3p and Bi 6s. A shell may have gaps between its marks, so its centre is a mean and needn't be a level. Weight in a distant band can pull a mark far out, and the centre too.", "The shares of the highest filled and the lowest empty state are means over any states that are degenerate with them. Those within 0.3 eV can differ, since a flatter band nearby can outweigh that state.", "The rest of the states lies in shells that aren't named, such as most elements' outer s, or in no orbital, as between the atoms. At the lowest empty state it is so large that the named shells are a poor description. Most metals' empty p shells aren't projected on, so their neighbours' counts and shares take in part of that weight.", "These states are calculated without spin–orbit coupling, which would split Bi 6p."], "values": {"filled_shells": {"K 3p": {"electrons_per_atom": 6.0, "centre_eV": -12.34, "lower_mark_eV": -12.7, "upper_mark_eV": -12.0}, "Bi 6s": {"electrons_per_atom": 1.5, "centre_eV": -8.28, "lower_mark_eV": -9.1, "upper_mark_eV": -2.9}, "Bi 6p": {"electrons_per_atom": 1.7, "centre_eV": -2.6, "lower_mark_eV": -3.6, "upper_mark_eV": -0.9}, "O 2p": {"electrons_per_atom": 5.1, "centre_eV": -1.38, "lower_mark_eV": -3.3, "upper_mark_eV": -0.4}}, "shares_within_0.3_eV_of_the_valence_band_top_percent": {"O 2p": 77, "Bi 6p": 9, "Bi 6s": 8, "the rest": 5}, "shares_within_0.3_eV_of_the_conduction_band_bottom_percent": {"Bi 6p": 41, "O 2p": 24, "Bi 6s": 3, "the rest": 33}, "shares_of_the_highest_filled_state_percent": {"O 2p": 74, "Bi 6p": 12, "Bi 6s": 9, "the rest": 4}, "shares_of_the_lowest_empty_state_percent": {"Bi 6p": 28, "O 2p": 24, "Bi 6s": 2, "the rest": 46}}, "structure": {"cell": {"a": 5.702, "b": 9.52, "c": 9.787, "alpha": 106.47, "beta": 105.15, "gamma": 106.38}, "sites": [["K", "2i", 0.1008, 0.0079, 0.1847], ["K", "2i", 0.1077, 0.7009, 0.543], ["K", "2i", 0.1298, 0.3784, 0.8665], ["K", "2i", 0.3764, 0.7862, 0.9511], ["Bi", "2i", 0.3579, 0.4569, 0.2703], ["Bi", "2i", 0.3966, 0.1175, 0.6246], ["O", "2i", 0.1507, 0.2491, 0.0796], ["O", "2i", 0.2472, 0.8832, 0.3918], ["O", "2i", 0.2743, 0.5413, 0.6995], ["O", "2i", 0.3711, 0.9945, 0.7637], ["O", "2i", 0.3803, 0.6273, 0.1679]], "relaxed_in": "r²SCAN", "starting_structure": "a calculated one from the Materials Project"}, "ground_state": {"method": "r²SCAN", "program": "our DFT code", "energy_above_hull_meV_per_atom": 3, "magnetic_order": "none"}, "notes_on_the_results": {"notes": ["The highest energy at which K 3p holds most of the states is −11.92 eV, and the next band begins 2.70 eV above that.", "The remaining notes are on the crystal's structure and ground state.", "Without spin–orbit coupling, a wide gap in r²SCAN of an oxide of Bi is typically within about 10% of the measured edge of absorption."]}, "run_times": {"this_property": ["Our DFT code, r²SCAN single point with density of states (22 atoms, 45 k-points, 539-point k-mesh for the density of states): 91 s on 16 vCPUs (AMD EPYC)."]}}